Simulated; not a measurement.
{"formula": "V2FeRuAs2", "space_group": "Pm", "property": "Bader charges", "method": {"name": "r²SCAN, with Bader's analysis of the density", "program": "our DFT code", "known_error": "In our tests on over 100 crystals, our DFT code's and VASP's mean charges of an element differed by 0.01 e in the median, and by about 0.3 e at most, in perchlorates, where our DFT code's match a calculation with all the electrons."}, "notes": ["Sites are numbered by element in the order of the structure's list, and are given only where an element's atoms differ by 0.05 e or more.", "A Bader charge is not an oxidation state: in a salt it's usually smaller, and in an alloy it also counts how the atoms share the space.", "Our own script averages the atoms' charges, and gives any maximum of the density on a bond between two like atoms of a non-metal or metalloid to those atoms.", "The remaining notes are on the crystal's structure and ground state.", "r²SCAN puts the magnetic metals Cr, Fe and Co too low in energy beside many of their compounds, so one that has been made can seem unstable, most of all where that element is among its competing phases."], "caution": "The crystal's structure or ground state is in some doubt; see the notes after the results.", "values": {"mean_charges_e": {"V": 1.14, "Fe": -0.39, "Ru": -0.73, "As": -0.59}, "charges_of_unlike_sites_e": {"V1": 1.14, "V2": 1.16, "V3": 1.13, "V4": 1.14, "V5": 1.12, "V6": 1.14, "V7": 1.17, "V8": 1.13, "As1": -0.72, "As2": -0.59, "As3": -0.53, "As4": -0.5, "As5": -0.6, "As6": -0.5, "As7": -0.66, "As8": -0.59}, "mean_basin_volumes_Å3": {"V": 10.5, "Fe": 12.6, "Ru": 17.6, "As": 18.6}}, "structure": {"cell": {"a": 6.881, "b": 3.948, "c": 13.185, "beta": 99.61}, "sites": [["V", "1a", 0, 0, 0], ["V", "1a", 0.2405, 0, 0.7501], ["V", "1a", 0.488, 0, 0.486], ["V", "1a", 0.7533, 0, 0.2479], ["V", "1b", 0.236, 0.5, 0.2465], ["V", "1b", 0.4799, 0.5, 0.9936], ["V", "1b", 0.7394, 0.5, 0.7453], ["V", "1b", 0.9894, 0.5, 0.4861], ["Fe", "1a", 0.0566, 0, 0.1856], ["Fe", "1a", 0.2993, 0, 0.9336], ["Fe", "1a", 0.8053, 0, 0.4275], ["Fe", "1b", 0.3013, 0.5, 0.4261], ["Ru", "1a", 0.5505, 0, 0.679], ["Ru", "1b", 0.0521, 0.5, 0.6812], ["Ru", "1b", 0.555, 0.5, 0.1828], ["Ru", "1b", 0.8035, 0.5, 0.9349], ["As", "1a", 0.1177, 0, 0.3682], ["As", "1a", 0.355, 0, 0.1173], ["As", "1a", 0.6023, 0, 0.8711], ["As", "1a", 0.8616, 0, 0.608], ["As", "1b", 0.1242, 0.5, 0.8733], ["As", "1b", 0.3595, 0.5, 0.6072], ["As", "1b", 0.6186, 0.5, 0.373], ["As", "1b", 0.8805, 0.5, 0.1256]], "relaxed_in": "r²SCAN", "starting_structure": "a calculated one from the Open Quantum Materials Database"}, "ground_state": {"method": "r²SCAN", "program": "our DFT code", "energy_above_hull_meV_per_atom": 47, "magnetic_order": "none"}, "notes_on_the_results": {"notes": ["The remaining notes are on the crystal's structure and ground state.", "In r²SCAN, a gap as narrow as this crystal's is often half the real one, or less."]}, "run_times": {"this_property": ["Our DFT code, r²SCAN single point with Bader charges (24 atoms, 120 k-points): 72 s on 16 vCPUs (AMD EPYC)."]}}